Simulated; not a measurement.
{"formula": "Sr2Sn(OH)8", "space_group": "P2_1/c", "property": "Mössbauer parameters", "of": {"nucleus": "119Sn"}, "method": {"name": "r²SCAN+rVV10", "program": "dft", "known_error": "In our tests its isomer shifts missed 27 measured ones by 0.12 mm/s on average, and its splittings were typically a quarter off, and too large for tin(II)."}, "notes": ["The parameters are for atoms at rest. Velocities are for the γ ray of 23.87 keV. The splitting has the sign of eQVzz, for the excited level's tabulated quadrupole moment Q of −132 mb (Stone, IAEA, INDC(NDS)-0833, 2021).", "The isomer shift is against CaSnO₃ or SnO₂, from the density at the nucleus by a straight line that is fitted to the measured shifts of 27 sites. How well it ranks similar crystals hasn't been tested.", "Spin–orbit coupling is left out, which can move the gradients at and beside Sn. In our tests it moved some heavy elements' by next to nothing, and Bi's in Bi₂Se₃ by over half.", "The remaining notes are on the crystal's structure and ground state.", "The gap in r²SCAN+rVV10 is typically 20 to 30% too narrow, by our tests."], "caution": "The crystal's structure or ground state is in some doubt; see the notes after the results.", "structure": {"cell": {"a": 6.816, "b": 10.601, "c": 5.824, "beta": 115.85}, "sites": [["Sr", "4e", 0.2915, 0.1187, 0.6463], ["Sn", "2a", 0, 0, 0], ["O", "4e", 0.0901, 0.1775, 0.9252], ["O", "4e", 0.1021, 0.5726, 0.2418], ["O", "4e", 0.3058, 0.5203, 0.7881], ["O", "4e", 0.4356, 0.7347, 0.4409], ["H", "4e", 0.0417, 0.7237, 0.6792], ["H", "4e", 0.2221, 0.6327, 0.3383], ["H", "4e", 0.3267, 0.6082, 0.8518], ["H", "4e", 0.5738, 0.2098, 0.2237]], "relaxed_in": "r²SCAN+rVV10", "starting_structure": "a calculated one from the Materials Project"}, "values": {"sites": {"Sn": {"isomer_shift_mm_per_s": 0.1, "quadrupole_splitting_mm_per_s": -0.53, "Vzz_1e21_V_per_m2": 6.22, "asymmetry": 0.42, "Vzz_axis": "at 77° to its shortest bond (to O)"}}}, "ground_state": {"method": "r²SCAN+rVV10", "program": "dft", "energy_above_hull_meV_per_atom": 38, "magnetic_order": "none"}, "notes_on_the_results": {"notes": ["By Löwdin's projections, Sn's valence shell holds 0.80 s and 1.43 p electrons, of which the p orbital along the axis of Vzz holds 0.47 electrons, and the two across it 0.48 each on average. These counts move charge from anions to cations, so they compare only between sites with like neighbours, and to about 0.03 electron. In our tests an imbalance of under 0.2 electron followed the gradient poorly. In a few test crystals an s electron was worth about +3.6 mm/s of shift, and a p electron −0.4.", "The remaining notes are on the crystal's structure and ground state.", "The crystal's relaxation moved far from the starting structure.", "The crystal lies 38 meV per atom above another structure of this formula, a measured one (COD 1522227) in space group P2_1/c too but with its atoms arranged differently."]}, "run_times": {"this_property": ["r²SCAN+rVV10 single point with electric field gradients (38 atoms, 108 k-points): 15 s on 16 vCPUs (AMD EPYC).", "r²SCAN+rVV10 single point (38 atoms, 108 k-points): 23 s on 16 vCPUs (AMD EPYC).", "Together these used 10 vCPU-minutes."]}}